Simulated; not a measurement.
{"formula": "CoAsS", "space_group": "Pca2_1", "property": "quasiparticle band gap", "method": {"name": "G₀W₀ from r²SCAN with the DFT code's correction for the incomplete basis, without phonons or spin–orbit coupling, but for the values that name the coupling", "program": "The DFT code, with the basis correction from", "known_error": "In our tests on 9 compounds of Fe, Co or Ni, G₀W₀ from r²SCAN with the basis correction and the self-energy's diagonal alone missed 9 measured band gaps by 0.3 eV on average (by 35% in the median) and by 0.4 at worst, and was too wide in 8 and too narrow in 1. Spin–orbit coupling was included in 7 of those tests."}, "notes": ["If the gap lies between d levels of Co, it is among the least sure in GW, and can change by over 0.5 eV with the functional that GW starts from.", "For the gap with spin–orbit coupling, each band edge is moved as the coupling moves it in r²SCAN.", "Coordinates of k are in the reciprocal axes of the conventional cell.", "The remaining notes are on the crystal's structure and ground state.", "A real form can lie above another if it is made at high pressure or temperature. DFT can also misrank two forms, as r²SCAN puts rutile above anatase, and hcp Co above bcc."], "caution": "The crystal's structure or ground state is in some doubt; see the notes after the results.", "structure": {"cell": {"a": 5.561, "b": 5.567, "c": 5.556}, "sites": [["Co", "4a", 0.0051, 0.2408, 0], ["As", "4a", 0.1198, 0.6305, 0.1178], ["S", "4a", 0.1175, 0.1307, 0.3808]], "relaxed_in": "r²SCAN", "starting_structure": "a measured one from the Crystallography Open Database"}, "values": {"band_gap_eV": 1.35, "gap_type": "indirect", "valence_top_at": "near k = (0.37, 0.35, 0.03)", "conduction_bottom_at": "Γ", "least_direct_gap_eV": 1.57, "least_direct_gap_at": "near k = (0.06, 0.25, 0)", "numerical_error_eV": 0.25, "quasiparticle_weight_at_valence_top": 0.74, "quasiparticle_weight_at_conduction_bottom": 0.7, "gap_between_the_same_states_in_r²SCAN_eV": 1.12, "gap_between_the_same_states_with_bare_exchange_eV": 6.7, "band_gap_with_spin_orbit_eV": 1.33, "least_direct_gap_with_spin_orbit_eV": 1.55}, "measured": ["Measured: band gap 0.6 eV (cobaltite, 298 K).", "Measured: band gap 0.5 eV (cobaltite)."], "ground_state": {"method": "r²SCAN", "program": "dft", "energy_above_hull_meV_per_atom": 6, "band_gap_eV": 1.11, "magnetic_order": "none"}, "notes_on_the_results": {"notes": ["On 90 k-points, with the screening and the empty bands cut off at 100 eV, G₀W₀'s gap is an unconverged 1.84 eV between the final edge states. Extrapolating the mesh, from 32 and 90 points, changes that by 0.00 eV. The DFT code's own correction for the incomplete basis, taken from two further runs on that finer mesh, one without it and one with it and with the program's own choice of bands and screening cutoff, changes it by −0.49 eV. An edge lies between the mesh's points, where the correction is interpolated. The numerical error is about ±0.25 eV, mostly from the basis. The basis's share of that error isn't measured for this crystal, but is taken as 40% of the correction, and at least 0.25 eV.", "The compact d levels of Co converge very slowly with the basis in GW, so where they form a band edge, the gap rests on the DFT code's correction for that basis, and may be off by a few tenths of an eV. Its accuracy isn't established for Co, where the error may be larger.", "Spin–orbit coupling changes r²SCAN's gap by under 0.02 eV.", "As is usual, this G₀W₀ takes only the self-energy's diagonal, and linearises the quasiparticle equation. The weights Z are from the runs without the basis correction.", "The DFT code gives the quasiparticle levels and their correction for the basis, and our own scripts extrapolate them in k-points and interpolate them onto a denser mesh of k-points.", "The remaining notes are on the crystal's structure and ground state.", "The crystal lies 6 meV per atom above another structure of this formula, one from the Materials Project in space group Pmn2_1."]}, "run_times": {"this_property": ["G₀W₀@r²SCAN quasiparticle energies with their ground state (12 atoms, 32 k-points, 467 bands, 100 eV screening cutoff): 99 s on 4 vCPUs (AMD EPYC).", "G₀W₀@r²SCAN quasiparticle energies with their ground state (12 atoms, 90 k-points, 467 bands, 100 eV screening cutoff): 82 s on 16 vCPUs (AMD EPYC).", "r²SCAN single point with band energies, 2 runs (12 atoms, 54 k-points): 11 s (bands at 4 k-points) and 16 s (bands at 28 k-points) on 4 vCPUs (AMD EPYC).", "G₀W₀@r²SCAN quasiparticle energies without the basis correction, with their ground state (12 atoms, 90 k-points, 467 bands, 100 eV screening cutoff): 74 s on 16 vCPUs (Intel Xeon).", "G₀W₀@r²SCAN quasiparticle energies with the basis correction, with their ground state (12 atoms, 90 k-points, 329 bands, 100 eV screening cutoff): 3.6 min on 16 vCPUs (Intel Xeon).", "r²SCAN+SOC single point with band energies (12 atoms, 54 k-points, with a search for the band edges over many further k-points): 22 s on 16 vCPUs (AMD EPYC).", "Together these used 1.9 vCPU-hours."]}}